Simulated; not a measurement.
{"formula": "Y5Co2Al", "space_group": "I4/mcm", "property": "electric field gradients and quadrupole couplings", "method": {"name": "r²SCAN", "program": "dft", "known_error": "In our tests on 74 crystals, none a known magnet or with a U, 83 quadrupole couplings lay typically 10% from the measured ones, but small ones can be far off, and in four salts with nearly degenerate d orbitals Fe's Mössbauer splittings were mostly 1.6 to 3 times too large."}, "notes": ["The gradients are those of the magnetic state, whose order, uneven filling of the orbitals or slight distortion can give a site a gradient or an asymmetry that the structure's symmetry forbids.", "The remaining notes are on the crystal's structure and ground state.", "r²SCAN puts the magnetic metals Cr, Fe and Co too low in energy beside many of their compounds, so one that has been made can seem unstable, most of all where that element is among its competing phases.", "r²SCAN can give a metal moments that are too large, or that the real one lacks, and can choose the wrong order."], "caution": "Some of these results are doubtful; see the notes after them.", "values": {"sites": null}, "structure": {"cell": {"a": 7.607, "c": 13.63}, "sites": [["Y", "4c", 0, 0, 0], ["Y", "16l", 0.1674, 0.6674, 0.1384], ["Co", "8h", 0.3954, 0.8954, 0], ["Al", "4a", 0, 0, 0.25]], "relaxed_in": "r²SCAN", "starting_structure": "a calculated one from the Alexandria database"}, "ground_state": {"method": "r²SCAN", "program": "dft", "energy_above_hull_meV_per_atom": 46, "magnetic_order": "antiferromagnetic"}, "notes_on_the_results": {"notes": ["The gradients are for atoms at rest. Vzz is the tensor's principal value of largest size, in 10²¹ V/m², and η its asymmetry. C_Q is the size of eQVzz/h, for ²⁷Al, which has spin 5/2 and Q = +146.6 mb (Stone, IAEA, INDC(NDS)-0833, 2021). A site's number counts its element's sites in the structure's order. None is given as a value, since a gradient at Al didn't settle.", "The gradient at Al didn't settle, since its Vzz of about −0.31 changes by 0.10 on a coarser mesh of k-points.", "Vzz at other sites: Y1 −3.22 (with η = 0.86, so of unsure sign), Y2 +0.90 to +1.90, Co −1.21 to +1.61. Vzz at Y2 and Co is unsure, since it changes much with the k-points.", "At another element's site that isn't called unsure, a coarser mesh of k-points may change the gradient by up to a quarter, or by 0.04 × 10²¹ V/m² where it is small.", "The remaining notes are on the crystal's structure and ground state.", "In its magnetic order, a distortion strains the crystal by up to 0.5%, which is averaged out in the structure that is given."]}, "run_times": {"this_property": ["r²SCAN single point with electric field gradients (32 atoms, 128 k-points, spin-polarised): 4.0 min on 32 vCPUs (AMD EPYC).", "r²SCAN single point with electric field gradients (32 atoms, 60 k-points, spin-polarised): 3.2 min on 16 vCPUs (AMD EPYC).", "Together these used 3.0 vCPU-hours."]}}